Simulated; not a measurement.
{"defect": "a vacancy of N", "place": "6.1 Å into the Al₀.₅Ga₀.₅N from interface 1, the Ga face, (0001), of GaN under Al₀.₅Ga₀.₅N", "stack": "Al₀.₅Ga₀.₅N on GaN(0001)", "series": ["the N vacancy in a stack of Al₀.₅Ga₀.₅N on GaN(0001), by its depth at interface 2, the N face, (000-1), of GaN against Al₀.₅Ga₀.₅N"], "model": "The clean cell has 320 atoms and is 12.7 × 11.0 Å in the plane. It repeats 13 Å of GaN and 13 Å of Al₀.₅Ga₀.₅N, with no vacuum. The cell is a coherent (0001) superlattice of 13 Å of GaN and 13 Å of Al₀.₅Ga₀.₅N, with GaN's r²SCAN lattice constant in the plane (a = 3.184 Å). The Al₀.₅Ga₀.₅N is stretched by 1.3%. An alloy is ordered, so that each site's four neighbours have their sublattice's mean composition, and its band edges differ somewhat from a random one's. The stack has no carriers to screen its interfaces' polarisation charges, so each layer has a field, and there is no electron gas. It was built from the ideal lattices, and r²SCAN relaxed its atoms and its period.", "method": "Plane-wave PAW DFT in our DFT code, with waves that fade out about a cutoff of 510 eV and end at 561, the one k-point (¼, ¼, ¼) and 0.01 eV of Gaussian smearing. The meta-GGA r²SCAN and the screened hybrid HSE06 each relaxed all the atoms, at a fixed lattice. The learned potential PET-MAD, which knows no charge, relaxed 86 starts near this site and proposed 32 forms. Rough neutral single points, and then the relaxed states' orbitals, suggested which charges could be stable with the Fermi level between about -0.2 and 3.9 eV on HSE06's scale below. No charge past ±4 was tried, nor past ±2 in a cell that differs from the clean one only by an O atom or an added H. r²SCAN relaxed the likeliest forms, and some that were built by rule, with the charge +3, +2, +1, 0, −1, −2, −3 or −4. In each charge that it held, it also relaxed any new form among the lowest two that another learned potential found from those forms and 32 or more distortions. That search had two rounds, whose starts and forms are counted together, repeats included. The second had more and other distortions, and handed up to twice as many forms to r²SCAN. HSE06 relaxed the lowest of them and further starts, with the charge +3, +2, +1, 0, −1 or −2. Each charge's lowest state was then solved again, in every functional, with a free spin and a search for lower electronic states. A charge counts only if it stays at the defect. Its periodic images are removed by this study's own solution of Komsa and Pasquarello's model, with a Gaussian charge and a fitted dipole between layers of calculated permittivity, lined up at the far atoms. As a check, HSE06 relaxed each state again in a cell of twice the area, without that search. A layer's band edges are calculated apart, in the same functional on a k-mesh, and lined up by the potential at its inner atoms. They are the bulk material's, and lack a thin layer's confinement, though a monolayer's are those of the lone sheet. A crystal's have r²SCAN's shift from spin–orbit coupling, which nothing else has, and a glass's lie in the tails of its bands. No energy has vibrations or temperature.", "known_errors": "Against 10 measured levels of dangling bonds at Si and SiC under SiO₂, HSE06 was 0.58 eV off on average (28% of the gap). That failed our check, as it did no better between like cases than predicting no change. On Si its +1/0 levels were on average 0.31 eV too low (28%), and its 0/−1 levels 0.13 eV too high (12%). On SiC those of a C adatom over a second-layer C, which may not be the measured centre, were 2.01 eV too high (62%). Against 46 measured levels of main-group defects in bulk crystals, placed in the middle of such stacks' channels, HSE06 gave a value for 43, and was 0.13 eV off on average (7% of the gap). That missed our marks, but beat predicting no change between like cases. Against 24 measured levels of transition metals placed likewise, HSE06 was 0.18 eV off on average (13% of the gap). That passed our check. Against 7 measured valence offsets of heterojunctions, HSE06 was 0.12 eV off on average (23% of their size). That missed our marks, but beat predicting no change between like cases. HSE06's isotropic hyperfine couplings were a median of 22% from 9 measured ones. That missed our marks, but beat predicting no change between like cases. A 4×4 k-mesh moved r²SCAN's formation energies of seven defects by up to 0.03 eV (about 1%) in a stack on Si that is 12 Å wide, and a Si vacancy's by 0.18 eV (about 5%) in one of 11 Å. The search for forms had one round unless the method says two, and it can miss a lower one, above all in a glass. After one round, a harder search put some charge over 0.1 eV lower in r²SCAN in 18 of 70 random defects, by 0.55 eV on average (19% of those formation energies) and up to 1.3. After two, a third round did so in 8 of 50 others, by 0.47 eV on average (23% of those formation energies) and up to 1.0. A state with fewer than two unpaired electrons had our DFT code's light search for lower electronic states, and its standard one lowered none of 180 such states. In 139 defects, VASP's r²SCAN levels on the same structures differed by 0.02 eV on average (0.8% of the first layer's HSE06 gap).", "notes": ["At a level outside the gap of GaN, one of the two charges would in time give its carrier to those bands. It stays at the defect here, since this thin cell's gap is wider or its own atoms hold it."], "conventions": "Edges, levels and orbitals count from each functional's own valence edge of GaN, where that layer comes nearest to the defect. A formation energy has the Fermi level there, and exchanges atoms with N₂ molecules. Atoms keep their numbers in the clean stack. The near atoms' places count from the defect's centre, with z across the layers. Each is at its periodic image nearest that, so a bond may cross the cell's edge. An IAO charge is an atom's charge in our DFT code's intrinsic atomic orbitals. A distortion includes any shift of whole layers against each other, which so small a cell can exaggerate.", "the_site_in_the_clean_stack_in_HSE06": {"atoms": [{"atom": "N233", "bonds_angstrom": ["Al 1.910", "Al 1.910", "Ga 1.960", "Ga 1.968"], "bond_angles_degrees": [106.1, 107.7, 107.7, 111.1, 111.1, 112.9], "iao_charge": -0.96}], "distances_between_its_neighbours_angstrom": [3.12, 3.12, 3.14, 3.18, 3.2, 3.2]}, "band_edges_eV": {"HSE06": {"GaN": {"valence": 0.0, "conduction": 3.21}, "Al₀.₅Ga₀.₅N": {"valence": -0.23, "conduction": 3.92}}, "HISS": {"GaN": {"valence": 0.0, "conduction": 4.06}, "Al₀.₅Ga₀.₅N": {"valence": -0.26, "conduction": 4.8}}, "TASK": {"GaN": {"valence": 0.0, "conduction": 3.11}, "Al₀.₅Ga₀.₅N": {"valence": -0.23, "conduction": 3.94}}, "r²SCAN": {"GaN": {"valence": 0.0, "conduction": 2.36}, "Al₀.₅Ga₀.₅N": {"valence": -0.23, "conduction": 3.13}}, "G₀W₀ from HSE06, in the bulk crystal, on HSE06's scale, with no like correction to the defect's levels": {"known_error": "G₀W₀'s edges aren't shown to be better than the hybrids'. It has no vertex terms or vibrations, its gap of Si is 1.41 eV, or 26% over the 1.12 measured at room temperature, and a start from r²SCAN made seven crystals' gaps 6 to 15% narrower.", "GaN": {"valence": -0.8, "conduction": 3.11}, "Al₀.₅Ga₀.₅N": {"valence": -1.1, "conduction": 3.9}}}, "lowest held charges as the Fermi level rises through the gap of GaN": {"HSE06": ["+3", "+1"], "HISS": ["+3", "+1", "0"], "TASK": ["+1", "0"], "r²SCAN": ["+1"]}, "charge_transition_levels": [{"charges": "+3/+2", "eV": {"HSE06": 0.59, "HISS": 1.01, "TASK": 0.07, "r²SCAN": -0.03}, "against GaN": {"in the gap": ["HSE06", "HISS", "TASK"], "under the valence edge": ["r²SCAN"]}, "in_HSE06": {"both_charges_can_be_the_lowest": false, "mass_weighted_distortion_angstrom_root_u": 3.7, "from the edges of GaN, eV": {"over_valence": 0.59, "under_conduction": 2.62}, "from the edges of Al₀.₅Ga₀.₅N, eV": {"over_valence": 0.82, "under_conduction": 3.32}, "at the fixed atoms of charge +3": {"vertical_level_eV": 1.68, "relaxation_energy_eV": 1.08}, "eV in a cell of twice the area": 0.57}}, {"charges": "+3/+1", "eV": {"HSE06": 0.55, "HISS": 0.99, "TASK": -0.01, "r²SCAN": -0.02}, "against GaN": {"in the gap": ["HSE06", "HISS"], "under the valence edge": ["TASK", "r²SCAN"]}, "in_HSE06": {"both_charges_can_be_the_lowest": true, "mass_weighted_distortion_angstrom_root_u": 7.3, "from the edges of GaN, eV": {"over_valence": 0.55, "under_conduction": 2.66}, "from the edges of Al₀.₅Ga₀.₅N, eV": {"over_valence": 0.78, "under_conduction": 3.36}, "eV in a cell of twice the area": 0.54}}, {"charges": "+2/+1", "eV": {"HSE06": 0.51, "HISS": 0.97, "TASK": -0.1, "r²SCAN": -0.02}, "against GaN": {"in the gap": ["HSE06", "HISS"], "under the valence edge": ["TASK", "r²SCAN"]}, "in_HSE06": {"both_charges_can_be_the_lowest": false, "mass_weighted_distortion_angstrom_root_u": 3.7, "from the edges of GaN, eV": {"over_valence": 0.51, "under_conduction": 2.7}, "from the edges of Al₀.₅Ga₀.₅N, eV": {"over_valence": 0.74, "under_conduction": 3.41}, "at the fixed atoms of charge +2": {"vertical_level_eV": 1.58, "relaxation_energy_eV": 1.06}, "eV in a cell of twice the area": 0.5}}, {"charges": "+1/0", "eV": {"HSE06": 3.3, "HISS": 3.8, "TASK": 2.89, "r²SCAN": 2.63}, "against GaN": {"over the conduction edge": ["HSE06", "r²SCAN"], "in the gap": ["HISS", "TASK"]}, "in_HSE06": {"both_charges_can_be_the_lowest": true, "mass_weighted_distortion_angstrom_root_u": 2.6, "from the edges of GaN, eV": {"over_valence": 3.3, "under_conduction": -0.08}, "from the edges of Al₀.₅Ga₀.₅N, eV": {"over_valence": 3.53, "under_conduction": 0.62}, "at the fixed atoms of charge +1": {"vertical_level_eV": 3.91, "relaxation_energy_eV": 0.62}, "at the fixed atoms of charge 0": {"vertical_level_eV": 2.51, "relaxation_energy_eV": 0.78}, "eV in a cell of twice the area": 3.3}}, {"charges": "0/−1", "eV": {"HSE06": 3.56, "HISS": 4.1, "TASK": 3.22, "r²SCAN": 3.02}, "against GaN": {"over the conduction edge": ["HSE06", "HISS", "TASK", "r²SCAN"]}, "in_HSE06": {"both_charges_can_be_the_lowest": true, "mass_weighted_distortion_angstrom_root_u": 4.7, "note": "The two charges differ in their bonds, so the distortion and any relaxation energy include that rebonding, which may have a barrier.", "from the edges of GaN, eV": {"over_valence": 3.56, "under_conduction": -0.35}, "from the edges of Al₀.₅Ga₀.₅N, eV": {"over_valence": 3.79, "under_conduction": 0.35}, "at the fixed atoms of charge −1": {"vertical_level_eV": 2.75, "relaxation_energy_eV": 0.81}, "eV in a cell of twice the area": 3.57}}], "U = E(q+1) + E(q−1) − 2E(q), in eV, by q": {"+2": {"HSE06": -0.08, "HISS": -0.04, "TASK": -0.17, "r²SCAN": 0.01}, "+1": {"HSE06": 2.78, "HISS": 2.83, "TASK": 2.99, "r²SCAN": 2.65}, "0": {"HSE06": 0.27, "HISS": 0.3, "TASK": 0.32, "r²SCAN": 0.39}}, "charge_states": [{"charge": "+3", "formation_energy_eV": {"HSE06": 0.65, "HISS": -0.26, "r²SCAN": 2.61}, "in_HSE06": {"net_spin_moment_mu_B": 0, "atoms": [{"atom": "Al241", "bonds_angstrom": {"N257": 1.81, "N229": 1.814, "N237": 1.818}, "bond_angles_degrees": [117.8, 118.0, 121.2], "iao_charge": 1.12, "iao_charge_in_the_clean_stack": 1.08}, {"atom": "Al245", "bonds_angstrom": {"N261": 1.81, "N225": 1.813, "N240": 1.819}, "bond_angles_degrees": [117.8, 118.0, 121.3], "iao_charge": 1.12, "iao_charge_in_the_clean_stack": 1.08}, {"atom": "Ga217", "bonds_angstrom": {"N197": 1.886, "N193": 1.886, "N206": 1.89}, "bond_angles_degrees": [118.3, 120.8, 120.8], "iao_charge": 0.86, "iao_charge_in_the_clean_stack": 0.84}, {"atom": "Ga254", "bonds_angstrom": {"N226": 1.868, "N231": 1.87, "N270": 1.874}, "bond_angles_degrees": [117.9, 118.0, 119.5], "iao_charge": 0.88, "iao_charge_in_the_clean_stack": 0.84}], "distances_across_the_defect_angstrom": {"Ga217–Ga254": 3.97, "Al241–Ga254": 3.98, "Al245–Ga254": 3.98, "Al241–Ga217": 3.99, "Al245–Ga217": 3.99, "Al241–Al245": 4.0}, "largest_move_of_a_host_atom_angstrom": {"within 5 Å": 0.6, "beyond": 0.04}, "localised_orbitals": [{"eV": 1.57, "spin": "both", "filling": 0.0, "share_on_the_near_atoms": 0.88, "largest_shares": {"Ga254": 0.18, "Al245": 0.14, "Al241": 0.14, "Ga217": 0.1}}, {"eV": 4.01, "spin": "both", "filling": 0.0, "share_on_the_near_atoms": 0.66, "largest_shares": {"Ga254": 0.23, "Al245": 0.06, "Ga217": 0.06, "Al241": 0.06}}, {"eV": 4.3, "spin": "both", "filling": 0.0, "share_on_the_near_atoms": 0.54, "largest_shares": {"Al241": 0.12, "Al245": 0.1, "N237": 0.04, "N240": 0.04}}], "included_correction_for_periodic_images_eV": 0.87, "near_atoms_angstrom": {"Al241": [0.03, -2.29, 0.7], "Al245": [-1.97, 1.17, 0.7], "Ga254": [2.01, 1.16, 0.69], "Ga217": [0.03, 0.02, -2.56], "N257": [0.0, -1.84, 2.45], "N261": [-1.6, 0.92, 2.45], "Ga281": [0.02, 0.01, 3.1], "N225": [-3.13, 0.03, -0.09], "N229": [-1.54, -2.73, -0.09], "N270": [1.66, 0.96, 2.52], "N206": [1.67, 0.96, -2.54], "N197": [-1.62, 0.94, -2.62], "N193": [0.0, -1.87, -2.62], "N237": [1.62, -2.79, -0.02], "N240": [-1.61, 2.8, -0.02], "N226": [3.27, 0.02, -0.09], "N231": [1.66, 2.82, -0.09]}}, "change of HSE06's formation energy in a cell of twice the area, eV": 0.04}, {"charge": "+2", "formation_energy_eV": {"HSE06": 1.24, "HISS": 0.75, "r²SCAN": 2.58}, "in_HSE06": {"net_spin_moment_mu_B": 1, "atoms": [{"atom": "Al241", "bonds_angstrom": {"N257": 1.833, "N229": 1.838, "N237": 1.841}, "bond_angles_degrees": [114.6, 114.8, 117.7], "iao_charge": 1.02, "iao_charge_in_the_clean_stack": 1.08}, {"atom": "Al245", "bonds_angstrom": {"N261": 1.833, "N225": 1.837, "N240": 1.842}, "bond_angles_degrees": [114.7, 114.8, 117.7], "iao_charge": 1.02, "iao_charge_in_the_clean_stack": 1.08}, {"atom": "Ga217", "bonds_angstrom": {"N197": 1.899, "N193": 1.9, "N206": 1.901}, "bond_angles_degrees": [115.1, 118.2, 118.3], "iao_charge": 0.78, "iao_charge_in_the_clean_stack": 0.84}, {"atom": "Ga254", "bonds_angstrom": {"N226": 1.9, "N231": 1.902, "N270": 1.906}, "bond_angles_degrees": [114.0, 114.1, 115.2], "iao_charge": 0.76, "iao_charge_in_the_clean_stack": 0.84}], "distances_across_the_defect_angstrom": {"Ga217–Ga254": 3.54, "Al241–Ga217": 3.58, "Al245–Ga217": 3.58, "Al241–Ga254": 3.61, "Al245–Ga254": 3.62, "Al241–Al245": 3.66}, "largest_move_of_a_host_atom_angstrom": {"within 5 Å": 0.3, "beyond": 0.03}, "hirshfeld_spins": {"Ga254": 0.16, "Al241": 0.14, "Al245": 0.14, "Ga217": 0.12}, "hyperfine_couplings_MHz": [{"atom": "Ga254", "isotope": "Ga-69", "isotropic": 96.9, "principal_values": [65.3, 65.4, 159.9]}, {"atom": "Ga217", "isotope": "Ga-69", "isotropic": -24.0, "principal_values": [-45.9, -45.5, 19.4]}, {"atom": "Al245", "isotope": "Al-27", "isotropic": 23.9, "principal_values": [15.1, 15.3, 41.4]}, {"atom": "Al241", "isotope": "Al-27", "isotropic": 24.0, "principal_values": [15.2, 15.3, 41.4]}], "localised_orbitals": [{"eV": -0.17, "spin": "up", "filling": 1.0, "share_on_the_near_atoms": 0.82, "largest_shares": {"Ga254": 0.15, "Al241": 0.12, "Al245": 0.12, "Ga217": 0.11}}, {"eV": 1.41, "spin": "down", "filling": 0.0, "share_on_the_near_atoms": 0.87, "largest_shares": {"Ga254": 0.17, "Ga217": 0.14, "Al245": 0.13, "Al241": 0.13}}, {"eV": 3.51, "spin": "up", "filling": 0.0, "share_on_the_near_atoms": 0.7, "largest_shares": {"Ga254": 0.24, "Ga217": 0.1, "Al241": 0.05, "N270": 0.05}}, {"eV": 3.88, "spin": "up", "filling": 0.0, "share_on_the_near_atoms": 0.47, "largest_shares": {"Ga217": 0.1, "Al245": 0.08, "Al241": 0.06, "Ga254": 0.04}}], "included_correction_for_periodic_images_eV": 0.4, "near_atoms_angstrom": {"Al241": [0.04, -2.09, 0.64], "Al245": [-1.8, 1.08, 0.64], "Ga254": [1.82, 1.05, 0.62], "Ga217": [0.03, 0.02, -2.26], "N257": [0.0, -1.84, 2.45], "N261": [-1.6, 0.92, 2.45], "Ga281": [0.02, 0.01, 3.1], "N229": [-1.53, -2.72, -0.08], "N225": [-3.13, 0.03, -0.08], "N270": [1.65, 0.95, 2.52], "N206": [1.66, 0.96, -2.53], "N197": [-1.6, 0.93, -2.6], "N193": [0.0, -1.85, -2.6], "N237": [1.61, -2.78, -0.02], "N240": [-1.6, 2.79, -0.02], "N226": [3.26, 0.03, -0.08], "N231": [1.66, 2.81, -0.08]}}, "change of HSE06's formation energy in a cell of twice the area, eV": 0.02}, {"charge": "+1", "formation_energy_eV": {"HSE06": 1.75, "HISS": 1.73, "r²SCAN": 2.56}, "in_HSE06": {"net_spin_moment_mu_B": 0, "atoms": [{"atom": "Al241", "bonds_angstrom": {"N257": 1.857, "N229": 1.861, "N237": 1.862}, "bond_angles_degrees": [111.2, 111.8, 114.9], "iao_charge": 0.97, "iao_charge_in_the_clean_stack": 1.08}, {"atom": "Al245", "bonds_angstrom": {"N261": 1.857, "N225": 1.861, "N240": 1.863}, "bond_angles_degrees": [111.3, 111.7, 114.9], "iao_charge": 0.97, "iao_charge_in_the_clean_stack": 1.08}, {"atom": "Ga217", "bonds_angstrom": {"N206": 1.954, "N193": 1.957, "N197": 1.957}, "bond_angles_degrees": [107.8, 111.3, 111.4], "iao_charge": 0.62, "iao_charge_in_the_clean_stack": 0.84}, {"atom": "Ga254", "bonds_angstrom": {"N226": 1.944, "N231": 1.945, "N270": 1.953}, "bond_angles_degrees": [108.6, 108.7, 110.2], "iao_charge": 0.65, "iao_charge_in_the_clean_stack": 0.84}], "distances_across_the_defect_angstrom": {"Ga217–Ga254": 3.08, "Al241–Ga217": 3.2, "Al245–Ga217": 3.21, "Al241–Ga254": 3.33, "Al245–Ga254": 3.33, "Al241–Al245": 3.45}, "largest_move_of_a_host_atom_angstrom": {"within 5 Å": 0.15, "beyond": 0.02}, "localised_orbitals": [{"eV": -0.18, "spin": "both", "filling": 1.0, "share_on_the_near_atoms": 0.7, "largest_shares": {"Ga217": 0.12, "Ga254": 0.12, "Al241": 0.08, "Al245": 0.08}}, {"eV": 3.75, "spin": "both", "filling": 0.0, "share_on_the_near_atoms": 0.65, "largest_shares": {"Ga254": 0.21, "Ga217": 0.11, "N270": 0.05, "Al241": 0.05}}, {"eV": 4.08, "spin": "both", "filling": 0.0, "share_on_the_near_atoms": 0.54, "largest_shares": {"Ga217": 0.12, "Al241": 0.09, "Al245": 0.08, "Ga254": 0.05}}, {"eV": 4.21, "spin": "both", "filling": 0.0, "share_on_the_near_atoms": 0.77, "largest_shares": {"Al245": 0.2, "Al241": 0.15, "Ga217": 0.08, "Ga254": 0.08}}], "included_correction_for_periodic_images_eV": 0.11, "near_atoms_angstrom": {"Ga217": [0.04, 0.02, -1.92], "Ga254": [1.65, 0.95, 0.54], "Al241": [0.04, -1.96, 0.59], "Al245": [-1.68, 1.02, 0.59], "N257": [0.0, -1.83, 2.44], "N261": [-1.59, 0.91, 2.44], "Ga281": [0.02, 0.01, 3.1], "N229": [-1.53, -2.71, -0.07], "N225": [-3.12, 0.04, -0.07], "N270": [1.64, 0.95, 2.49], "N193": [0.01, -1.82, -2.57], "N197": [-1.57, 0.92, -2.57], "N206": [1.66, 0.96, -2.52], "N237": [1.61, -2.77, -0.01], "N240": [-1.6, 2.78, -0.01], "N231": [1.65, 2.79, -0.08], "N226": [3.24, 0.03, -0.08]}}, "change of HSE06's formation energy in a cell of twice the area, eV": 0.0}, {"charge": "0", "formation_energy_eV": {"HSE06": 5.05, "HISS": 5.53, "r²SCAN": 5.2}, "in_HSE06": {"net_spin_moment_mu_B": 1, "atoms": [{"atom": "Al241", "bonds_angstrom": {"N229": 1.883, "N237": 1.888, "N257": 1.897}, "bond_angles_degrees": [107.3, 108.7, 112.8], "iao_charge": 0.92, "iao_charge_in_the_clean_stack": 1.08}, {"atom": "Al245", "bonds_angstrom": {"N261": 1.883, "N240": 1.888, "N225": 1.904}, "bond_angles_degrees": [107.9, 109.2, 110.5], "iao_charge": 0.93, "iao_charge_in_the_clean_stack": 1.08}, {"atom": "Ga217", "bonds_angstrom": {"N193": 1.986, "N197": 1.992, "N206": 2.023}, "bond_angles_degrees": [105.9, 108.3, 108.7], "iao_charge": 0.51, "iao_charge_in_the_clean_stack": 0.84}, {"atom": "Ga254", "bonds_angstrom": {"N231": 1.982, "N270": 1.984, "N226": 2.008}, "bond_angles_degrees": [105.8, 106.5, 109.9], "iao_charge": 0.5, "iao_charge_in_the_clean_stack": 0.84}], "distances_across_the_defect_angstrom": {"Al241–Ga217": 2.96, "Al245–Ga217": 3.03, "Al245–Ga254": 3.13, "Ga217–Ga254": 3.14, "Al241–Al245": 3.23, "Al241–Ga254": 3.25}, "largest_move_of_a_host_atom_angstrom": {"within 5 Å": 0.15, "beyond": 0.03}, "hirshfeld_spins": {"Ga254": 0.25, "Ga217": 0.16, "N270": 0.07, "Al241": 0.07}, "hyperfine_couplings_MHz": [{"atom": "Ga254", "isotope": "Ga-69", "isotropic": 1975.4, "principal_values": [1912.6, 1917.8, 2095.7]}, {"atom": "Ga217", "isotope": "Ga-69", "isotropic": 1080.2, "principal_values": [1041.1, 1046.0, 1153.6]}, {"atom": "Al241", "isotope": "Al-27", "isotropic": 41.4, "principal_values": [35.8, 37.2, 51.1]}, {"atom": "N270", "isotope": "N-14", "isotropic": 29.7, "principal_values": [25.8, 26.1, 37.1]}], "localised_orbitals": [{"eV": -0.19, "spin": "up", "filling": 1.0, "share_on_the_near_atoms": 0.45, "largest_shares": {"Ga217": 0.07, "Ga254": 0.06, "Al245": 0.05, "Al241": 0.05}}, {"eV": 0.13, "spin": "down", "filling": 1.0, "share_on_the_near_atoms": 0.8, "largest_shares": {"Ga217": 0.14, "Al245": 0.12, "Al241": 0.11, "Ga254": 0.11}}, {"eV": 2.79, "spin": "up", "filling": 1.0, "share_on_the_near_atoms": 0.86, "largest_shares": {"Ga254": 0.24, "Ga217": 0.16, "Al241": 0.07, "N270": 0.07}}, {"eV": 4.21, "spin": "down", "filling": 0.0, "share_on_the_near_atoms": 0.5, "largest_shares": {"Ga254": 0.15, "Ga217": 0.09, "N270": 0.04, "Al241": 0.04}}, {"eV": 4.41, "spin": "up", "filling": 0.0, "share_on_the_near_atoms": 0.43, "largest_shares": {"Al245": 0.08, "Ga217": 0.07, "Al241": 0.07, "Ga254": 0.04}}, {"eV": 4.49, "spin": "up", "filling": 0.0, "share_on_the_near_atoms": 0.76, "largest_shares": {"Al245": 0.17, "Al241": 0.15, "Ga254": 0.09, "Ga217": 0.09}}], "included_correction_for_periodic_images_eV": 0.0, "near_atoms_angstrom": {"Ga217": [-0.05, -0.08, -1.85], "Al245": [-1.56, 0.97, 0.56], "Al241": [0.01, -1.86, 0.51], "Ga254": [1.58, 0.98, 0.62], "N257": [0.0, -1.81, 2.4], "N261": [-1.58, 0.92, 2.44], "Ga281": [0.05, 0.04, 3.09], "N206": [1.6, 0.92, -2.48], "N225": [-3.1, 0.04, -0.06], "N229": [-1.55, -2.75, -0.08], "N237": [1.59, -2.75, -0.02], "N240": [-1.58, 2.76, -0.01], "N197": [-1.6, 0.91, -2.6], "N226": [3.23, 0.06, -0.05], "N193": [-0.01, -1.9, -2.64], "N270": [1.7, 0.99, 2.6], "N231": [1.68, 2.84, -0.06]}}, "change of HSE06's formation energy in a cell of twice the area, eV": 0.0}, {"charge": "−1", "formation_energy_eV": {"HSE06": 8.61, "HISS": 9.64, "r²SCAN": 8.22}, "in_HSE06": {"net_spin_moment_mu_B": 0, "atoms": [{"atom": "Al241", "bonds_angstrom": {"N257": 1.898, "N237": 1.906, "N229": 1.984, "Ga254": 2.783}, "bond_angles_degrees": [95.1, 95.6, 103.2, 105.4, 111.1, 144.5], "iao_charge": 0.84, "iao_charge_in_the_clean_stack": 1.08}, {"atom": "Al245", "bonds_angstrom": {"N225": 1.895, "N240": 1.907, "N261": 1.955, "Ga217": 2.719}, "bond_angles_degrees": [94.3, 97.7, 104.1, 105.4, 112.5, 141.9], "iao_charge": 0.85, "iao_charge_in_the_clean_stack": 1.08}, {"atom": "Ga217", "bonds_angstrom": {"N197": 2.025, "N193": 2.056, "N206": 2.081, "Al245": 2.719}, "bond_angles_degrees": [81.1, 99.3, 107.7, 108.4, 125.2, 129.9], "iao_charge": 0.41, "iao_charge_in_the_clean_stack": 0.84}, {"atom": "Ga254", "bonds_angstrom": {"N226": 2.003, "N270": 2.02, "N231": 2.141, "Al241": 2.783}, "bond_angles_degrees": [99.0, 99.7, 100.0, 100.2, 110.6, 145.4], "iao_charge": 0.41, "iao_charge_in_the_clean_stack": 0.84}], "distances_across_the_defect_angstrom": {"Al245–Ga217": 2.72, "Al241–Ga254": 2.78, "Al241–Ga217": 3.06, "Ga217–Ga254": 3.09, "Al245–Ga254": 3.2, "Al241–Al245": 3.22}, "new_bonds_angstrom": {"Ga217–Al245": 2.72, "Al241–Ga254": 2.78}, "largest_move_of_a_host_atom_angstrom": {"within 5 Å": 0.3, "beyond": 0.06}, "localised_orbitals": [{"eV": 0.18, "spin": "both", "filling": 1.0, "share_on_the_near_atoms": 0.76, "largest_shares": {"Ga217": 0.12, "Ga254": 0.11, "Al241": 0.1, "Al245": 0.09}}, {"eV": 3.01, "spin": "both", "filling": 1.0, "share_on_the_near_atoms": 0.86, "largest_shares": {"Ga254": 0.19, "Ga217": 0.17, "Al241": 0.1, "Al245": 0.1}}, {"eV": 5.05, "spin": "both", "filling": 0.0, "share_on_the_near_atoms": 0.56, "largest_shares": {"Al241": 0.1, "Al245": 0.09, "Ga254": 0.08, "Ga217": 0.07}}], "included_correction_for_periodic_images_eV": 0.08, "near_atoms_angstrom": {"Ga217": [-0.2, 0.09, -1.79], "Ga254": [1.6, 0.66, 0.66], "Al241": [0.19, -1.75, 0.63], "Al245": [-1.58, 0.93, 0.4], "N261": [-1.54, 0.89, 2.35], "N229": [-1.44, -2.65, -0.03], "Ga281": [0.08, 0.01, 3.08], "N206": [1.58, 0.92, -2.48], "N257": [0.02, -1.87, 2.51], "N231": [1.64, 2.69, -0.02], "N193": [-0.01, -1.8, -2.58], "N225": [-3.18, 0.04, -0.09], "N240": [-1.61, 2.79, -0.03], "N237": [1.65, -2.8, 0.0], "N270": [1.73, 0.97, 2.66], "N226": [3.35, 0.01, -0.07], "N197": [-1.74, 1.0, -2.72]}}, "change of HSE06's formation energy in a cell of twice the area, eV": 0.01, "higher_forms_without_the_electronic_search": {"r²SCAN": [{"eV_higher": 0.44, "net_spin_moment_mu_B": 0, "new_bonds_angstrom": {"Ga217–Ga254": 2.64, "Al241–Al245": 2.84}}]}}], "charges_tried_and_not_held": {"HSE06": {"−2": "an electron lay in the stack's own empty states, wholly or in part"}, "r²SCAN": {"−2": "an electron lay in the stack's own empty states, wholly or in part", "−3": "an electron lay in the stack's own empty states, wholly or in part", "−4": "an electron lay in the stack's own empty states, wholly or in part"}}, "agreement_of_the_functionals": {"formation_energies_of_one_sign": "4 of 5"}, "run_times": ["r²SCAN relaxation in our DFT code, 16 runs (319 to 320 atoms): 85 to 606 s each on 16 vCPUs (AMD EPYC, AMD EPYC 9755, Intel Xeon, Intel Xeon 6975P-C).", "search of the defect's forms with the learned potential PET-MAD, 2 runs (319 atoms): 216 to 317 s each on 16 vCPUs (Intel Xeon).", "r²SCAN single point with a search for lower states in our DFT code, 6 runs (319 to 320 atoms): 108 to 480 s each on 32 vCPUs (AMD EPYC, Intel Xeon).", "r²SCAN rough single points on the proposed forms in our DFT code, 4 runs (319 atoms): 206 to 406 s each on 16 vCPUs (AMD EPYC, Intel Xeon, Intel Xeon Platinum 8488C).", "r²SCAN relaxation in our DFT code, 14 runs (319 atoms): 129 to 865 s each on 32 vCPUs (AMD EPYC, AMD EPYC 9755, Intel Xeon).", "relaxations with a learned potential, and not DFT, 10 runs (319 atoms): 8 to 20 s each on one shared H100.", "HSE06 relaxation in our DFT code, 7 runs (319 to 320 atoms): 271 to 1,444 s each on 32 vCPUs (AMD EPYC, AMD EPYC 9755, Intel Xeon).", "HSE06 single point with a search for lower states in our DFT code (320 atoms): 49 s on one H200.", "HSE06 single point with a search for lower states in our DFT code, 11 runs (319 atoms): 50 to 201 s each on one H100.", "HISS single point with a search for lower states in our DFT code, 5 runs (319 atoms): 60 to 87 s each on one H100.", "HISS single point with a search for lower states in our DFT code (320 atoms): 75 s on one H200.", "TASK single point with a search for lower states in our DFT code, 5 runs (319 atoms): 14 to 21 s each on one H100.", "TASK single point with a search for lower states in our DFT code (320 atoms): 121 s on 32 vCPUs (AMD EPYC).", "HSE06 relaxation in our DFT code (640 atoms): 41 s on one H200.", "HSE06 relaxation in our DFT code, 5 runs (639 atoms): 45 to 117 s each on one H100."]}